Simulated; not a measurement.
{"formula": "Y6TeO12", "space_group": "R-3", "property": "point defect", "of": {"defect": "F on O's site", "site": ["O", "18f", 0.0318, 0.2241, 0.4011]}, "method": {"name": "HSE06 supercell at one k-point, with the atoms held where r²SCAN left them after a search in PBEsol, and corrected for its size", "program": "VASP 6.6.1, with our DFT code for the band gap and the permittivities, and pydefect 0.10.1 for the correction", "known_error": "Twenty donors' levels were 0.13 eV from measured ones on average, but the eight deeper than 0.1 eV were 0.3 off and the worst 1.2."}, "notes": ["Charges from +1 to −1 were calculated, in a supercell of 76 atoms whose images lie 9.8 Å apart. There, at one mean-value k-point, away from Γ, VASP relaxed twelve defect structures with PBEsol, and then, with r²SCAN, the best at each charge that the defect held. A relaxation stops, often at its first step in the second functional, once it is predicted to gain under 4 meV more in the first or 8 meV in the second, and that gain is counted. One that runs out of steps may have up to 50 meV left. The size correction (after Kumagai and Oba) uses a static permittivity of 13.5 to 14.3 by axis. Of two sites it is on the one that is lowest at a charge of +1, by 0.69 eV in PBEsol. Its other charges were started only there, and on another site its levels may differ.", "Only the nearest neighbours are listed, so longer bonds may be left out.", "The remaining notes are on the crystal's structure and ground state.", "The gap in r²SCAN is typically 20 to 30% too narrow, by our tests."], "caution": "Some of these results are doubtful; see the notes after them.", "values": {"host_band_gap_eV": 4.75, "stable_charges": null, "transition_levels": [{"charges": "+1/-1", "above_valence_band_eV": null, "below_conduction_band_eV": null}]}, "structure": {"cell": {"a": 9.784, "c": 9.333}, "sites": [["Y", "18f", 0.0415, 0.2532, 0.6441], ["Te", "3a", 0, 0, 0], ["O", "18f", 0.0318, 0.2241, 0.4011], ["O", "18f", 0.0408, 0.185, 0.8888]], "relaxed_in": "r²SCAN", "starting_structure": "a calculated one from the Materials Project"}, "ground_state": {"method": "r²SCAN", "program": "our DFT code", "energy_above_hull_meV_per_atom": 0, "magnetic_order": "none"}, "notes_on_the_results": {"notes": ["VASP then ran HSE06 on two of the defect's structures and on the perfect cell, with the atoms held. Those are the states that were stable in r²SCAN or might become so, and the hybrid hasn't tested any other charge. The valence-band top is the perfect cell's highest level, moved by r²SCAN's step from its k-point to the true top, and the gap of 4.7 eV is HSE06's by our DFT code. These values leave out spin–orbit coupling, which hardly changes the ground state's gap.", "The study in r²SCAN has these doubts. At a charge of −1, but for the move of the conduction-band bottom to HSE06's, electrons are bound hardly more deeply than in the perfect crystal, if at all, and may lie on the host. So that charge isn't counted. Whether a charge more negative than 0 is stable isn't known, since that turns on an energy that this method can't give. The hybrid ran only on its structures, so a level beside a charge of −1 isn't settled here either.", "As the Fermi level rises through the gap, the defect's charge seems to go from +1 to −1. (+1/−1) isn't settled: at a charge of 0, the search for a trapped electron found only one that has at most a quarter of its orbital on any one atom, and whose depth this method can't give. Such a carrier can still be a small polaron that one atom shares with its neighbours. By r²SCAN or r²SCAN+rVV10, with the self-interaction taken out, most that we examined had over two thirds of their orbital on seven atoms. Whatever that state's energy, the charges +1 and −1 cross 3.37 eV above the valence-band top and 1.38 eV below the conduction-band bottom, so the donor level is at least that deep. The charge of −1 may not be stable at all, since the state at a charge of 0 may lie lower.", "Counting from the valence-band top, the study from r²SCAN's energies, in the same gap, has (+1/−1) unsettled at 3.45 eV. Not all of that study's levels are settled.", "At a charge of +1, it has 4 Y at 2.27 to 2.46 Å and 3 O at 2.67 to 2.71 Å, where O had 4 Y at 2.19 to 2.28 Å and 3 O at 2.74 to 2.76 Å. At a charge of −1, it has 4 Y at 2.29 to 2.39 Å and 4 O at 2.65 to 2.70 Å, where O had 4 Y at 2.19 to 2.28 Å and 3 O at 2.74 to 2.76 Å.", "HSE06 often makes so wide a gap too narrow, by a few tenths of an eV or, in the widest, by over 2 eV, so levels may lie further from one edge or both than is given, and one just inside the true gap may be missed."]}, "run_times": {"this_property": ["Our DFT code, r²SCAN single point (19 atoms, 54 k-points): 10 s on 4 vCPUs (AMD EPYC).", "Our DFT code, HSE06 single point with band energies (19 atoms, 3×3×3 k-mesh, bands at 1 k-point): 40 s on 16 vCPUs (AMD EPYC).", "Our DFT code, r²SCAN single point with band energies (19 atoms, 100 k-points, bands at 4 k-points): 16 s on 4 vCPUs (AMD EPYC).", "Our DFT code, r²SCAN DFPT Γ-point phonons, permittivity and Born charges with their ground state (19 atoms, 54 k-points, further k-points of its own for the field's response): 41 s on 16 vCPUs (AMD EPYC).", "pydefect, finite-size charge corrections, 18 runs: 2 to 4 s each on 4 vCPUs (AMD EPYC), summing to 49 s.", "Its runs, timed or not, include those on the perfect crystal, and the semilocal search for the defect's structures."]}}